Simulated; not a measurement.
{"series": "A molecule parts over two of the surface's atoms (the etchant: HF; the surface: fluorinated monoclinic HfO₂(001), with 7.6 bridging F per nm²; the site: 1; the cation's halogens: F₂; the atoms to which its halves are drawn: Hf and O)", "what_changes": "the proton's relay", "about": "These values are gathered from the members' own records, and the series may have further members that aren't given here. A pair of members is compared in the methods that have both. The methods disagree on it if two put it in opposite orders, each by more than any stated margin, and it's otherwise too close to tell if one is within that margin. Signs are counted likewise. A percentage is null where the mean size is within the margin. Agreement between methods doesn't show that they're right.", "quantities": [{"quantity": "the adsorption energy, in eV", "methods_and_checks": ["Plane-wave PAW DFT on slabs in the DFT code, with no zero-point terms. A learned potential proposed the structures, r²SCAN+rVV10 converged them, and any other method is a single point on those. This sort of step hasn't been checked against measurements. Where 17 saddles from the same search were set against experiments, mostly for small molecules on silicon and metals, r²SCAN+rVV10's energy from the gas was off by 0.38 eV on average (70% of their mean size), and too low in 16. RPBE has no dispersion term, so can put a state that dispersion binds, as it does a large adsorbed molecule, far too high. The methods' agreement is therefore also counted without it."], "members": [{"member": "HF", "note": "Its own record lists a doubt.", "HSE06-D3(BJ)": -1.39, "rev-vdW-DF2": -1.36, "RPBE": -0.69, "ωB97M-V": -1.46}, {"member": "H₂O", "note": "Its own record lists a doubt.", "HSE06-D3(BJ)": -1.96, "rev-vdW-DF2": -1.85, "RPBE": -1.08, "ωB97M-V": -1.99}]}, {"quantity": "the reaction energy, in eV", "methods_and_checks": ["Plane-wave PAW DFT on slabs in the DFT code, with no zero-point terms. A learned potential proposed the structures, r²SCAN+rVV10 converged them, and any other method is a single point on those. This sort of step hasn't been checked against measurements. Where 17 saddles from the same search were set against experiments, mostly for small molecules on silicon and metals, r²SCAN+rVV10's energy from the gas was off by 0.38 eV on average (70% of their mean size), and too low in 16. RPBE has no dispersion term, so can put a state that dispersion binds, as it does a large adsorbed molecule, far too high. The methods' agreement is therefore also counted without it. A relay comes back unchanged, so it can't change this energy. Any differences here only show which forms of the surface and the product each case's search found."], "members": [{"member": "HF", "note": "Its own record lists a doubt.", "r²SCAN+rVV10": -1.67, "HSE06-D3(BJ)": -1.54, "rev-vdW-DF2": -1.43, "RPBE": -0.98, "ωB97M-V": -1.66}, {"member": "H₂O", "note": "Its own record lists a doubt.", "r²SCAN+rVV10": -1.67, "HSE06-D3(BJ)": -1.54, "rev-vdW-DF2": -1.43, "RPBE": -0.99, "ωB97M-V": -1.66}, {"member": "none", "note": "Its own record lists a doubt. Its path ends as *HfF₂–F + H (on 1 O).", "r²SCAN+rVV10": -1.67, "HSE06-D3(BJ)": -1.54, "rev-vdW-DF2": -1.43, "RPBE": -0.99, "ωB97M-V": -1.66}], "agreement": {"margin": 0.03, "all methods but RPBE": {"on_each_member's_sign": {"agree": 3, "disagree": 0}, "on_each_pair's_order": {"agree": 0, "disagree": 0, "too_close_to_tell": 3}}, "all methods": {"on_each_member's_sign": {"agree": 3, "disagree": 0}, "on_each_pair's_order": {"agree": 0, "disagree": 0, "too_close_to_tell": 3}}, "HSE06-D3(BJ) against r²SCAN+rVV10": {"on_each_member's_sign": {"agree": 3, "disagree": 0}, "on_each_pair's_order": {"agree": 0, "disagree": 0, "too_close_to_tell": 3}, "mean_difference": 0.13, "mean_absolute_difference_as_percent_of_the_mean_size": 7.8, "mean_absolute_difference_in_changes_between_members_as_percent_of_their_mean_size": null}, "rev-vdW-DF2 against r²SCAN+rVV10": {"on_each_member's_sign": {"agree": 3, "disagree": 0}, "on_each_pair's_order": {"agree": 0, "disagree": 0, "too_close_to_tell": 3}, "mean_difference": 0.24, "mean_absolute_difference_as_percent_of_the_mean_size": 14.4, "mean_absolute_difference_in_changes_between_members_as_percent_of_their_mean_size": null}, "ωB97M-V against r²SCAN+rVV10": {"on_each_member's_sign": {"agree": 3, "disagree": 0}, "on_each_pair's_order": {"agree": 0, "disagree": 0, "too_close_to_tell": 3}, "mean_difference": 0.01, "mean_absolute_difference_as_percent_of_the_mean_size": 0.6, "mean_absolute_difference_in_changes_between_members_as_percent_of_their_mean_size": null}, "RPBE against r²SCAN+rVV10": {"on_each_member's_sign": {"agree": 3, "disagree": 0}, "on_each_pair's_order": {"agree": 0, "disagree": 0, "too_close_to_tell": 3}, "mean_difference": 0.683, "mean_absolute_difference_as_percent_of_the_mean_size": 40.9, "mean_absolute_difference_in_changes_between_members_as_percent_of_their_mean_size": null}}}]}